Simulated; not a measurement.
{"formula": "SnGe3S4", "space_group": "Pm", "property": "Seebeck coefficient against doping and temperature", "of": {"carriers": "electrons"}, "method": {"name": "Boltzmann equation at a constant relaxation time, on r²SCAN's bands with spin–orbit coupling and without rVV10", "program": "The DFT code and BoltzTraP2 26.3.1", "known_error": "In our only tests with gaps over 1 eV in r²SCAN, on three oxides and TiCoSb, whose gaps reach 2.2 eV, it fell short of all 14 measured coefficients, typically by a third. Our checks add no k-points between the lines that a note describes, so a value can occasionally be off by several times what they show, above all where many bands cross near an edge, as in a supercell."}, "notes": ["Each mass is that of one parabolic band with as many electrons and the same conductivity or Seebeck coefficient. Those are of the electrons alone, and count the undoped crystal's own among them.", "The values without an axis are for grains of all orientations side by side. In so low a symmetry the axes are the conductivity's principal ones, which are found anew at each doping and temperature.", "While one sign of carrier conducts, the coefficient depends on how the relaxation time changes with energy, and not on its length. The second set of values has scattering in proportion to the density of states, which in doped crystals missed measurements by more, nearly always falling short, and sometimes had the wrong sign.", "Doping only moves the Fermi level in the static crystal's bands, which is crude at 10²¹ per cm³. Phonon drag and polarons are left out, and whether the crystal can be so doped or so heated isn't calculated.", "The remaining notes are on the crystal's structure and ground state.", "The gap in r²SCAN+rVV10 is typically 20 to 30% too narrow, by our tests."], "caution": "Some of these results are doubtful; see the notes after them.", "structure": {"cell": {"a": 4.435, "b": 3.693, "c": 10.702, "beta": 90.09}, "sites": [["Sn", "1a", 0, 0, 0], ["Ge", "1a", 0.2444, 0, 0.5053], ["Ge", "1b", 0.5161, 0.5, 0.2643], ["Ge", "1b", 0.7485, 0.5, 0.7528], ["S", "1a", 0.3933, 0, 0.7275], ["S", "1a", 0.8722, 0, 0.2419], ["S", "1b", 0.4016, 0.5, 0.0423], ["S", "1b", 0.8897, 0.5, 0.5353]], "relaxed_in": "r²SCAN+rVV10", "starting_structure": "a calculated one from the Open Quantum Materials Database"}, "values": {"net_doping_per_cm3": [1e+18, 1e+19, 1e+20, 1e+21], "seebeck_coefficient_microvolt_per_K": {"300 K": [-530, -334, -154, -46], "600 K": [-628, -430, -239, -88], "900 K": [-673, -488, -293, -123]}, "seebeck_coefficient_with_scattering_by_density_of_states_microvolt_per_K": {"300 K": [-475, -282, -118, -29], "600 K": [-576, -379, -192, -54], "900 K": [-624, -432, -239, -76]}, "seebeck_coefficient_by_axis_microvolt_per_K": {"best conducting": {"300 K": [-528, -332, -154, -47], "600 K": [-629, -431, -241, -89], "900 K": [-678, -490, -295, -124]}, "second": {"300 K": [-535, -338, -154, -45], "600 K": [-627, -429, -237, -84], "900 K": [-673, -482, -287, -116]}, "third": {"300 K": [-525, -329, -153, -48], "600 K": [-628, -431, -241, -94], "900 K": [-662, -494, -300, -136]}}, "conductivity_over_relaxation_time_1e18_per_ohm_m_s": {"300 K": [0.043, 0.43, 4.2, 44], "600 K": [0.042, 0.42, 4.2, 44], "900 K": [0.044, 0.43, 4.3, 43]}, "conductivity_over_relaxation_time_by_axis_1e18_per_ohm_m_s": {"best conducting": {"300 K": [0.06, 0.6, 5.8, 63], "600 K": [0.059, 0.59, 5.9, 63], "900 K": [0.061, 0.6, 6.0, 62]}, "second": {"300 K": [0.047, 0.47, 4.6, 46], "600 K": [0.047, 0.47, 4.6, 46], "900 K": [0.047, 0.46, 4.6, 45]}, "third": {"300 K": [0.022, 0.22, 2.1, 23], "600 K": [0.022, 0.22, 2.1, 23], "900 K": [0.023, 0.22, 2.2, 23]}}, "undoped_seebeck_coefficient_microvolt_per_K": {"600 K": -298, "900 K": -258}, "undoped_seebeck_coefficient_with_scattering_by_density_of_states_microvolt_per_K": {"600 K": -623, "900 K": -474}, "undoped_seebeck_coefficient_by_axis_microvolt_per_K": {"best conducting": {"600 K": -422, "900 K": -361}, "second": {"600 K": -645, "900 K": -479}, "third": {"600 K": 288, "900 K": 159}}, "undoped_conductivity_over_relaxation_time_1e18_per_ohm_m_s": {"600 K": 7.4e-05, "900 K": 0.0073}, "undoped_conductivity_over_relaxation_time_by_axis_1e18_per_ohm_m_s": {"best conducting": {"600 K": 9.4e-05, "900 K": 0.0093}, "second": {"600 K": 6.8e-05, "900 K": 0.0067}, "third": {"600 K": 6e-05, "900 K": 0.0058}}, "undoped_carriers_of_each_sign_per_cm3": {"600 K": 1100000000000000.0, "900 K": 1.1e+17}, "fermi_level_above_the_conduction_band_bottom_eV": {"300 K": [-0.09, -0.03, 0.05, 0.26], "600 K": [-0.24, -0.12, 0.01, 0.25], "900 K": [-0.41, -0.23, -0.04, 0.23]}, "conductivity_mass_in_electron_masses": {"300 K": [0.65, 0.65, 0.67, 0.64], "600 K": [0.66, 0.66, 0.67, 0.64], "900 K": [0.66, 0.66, 0.66, 0.65]}, "seebeck_mass_in_electron_masses": {"300 K": [1.3, 1.3, 1.4, 1.6], "600 K": [1.4, 1.4, 1.4, 1.6], "900 K": [1.5, 1.5, 1.5, 1.6]}, "highest_power_factor_over_relaxation_time_1e10_W_per_m_K2_s": {"300 K": 10, "600 K": 35, "900 K": 66}, "doping_at_that_power_factor_per_cm3": {"300 K": 5e+20, "600 K": 7e+20, "900 K": 1e+21}, "seebeck_coefficient_at_that_power_factor_microvolt_per_K": {"300 K": -71, "600 K": -108, "900 K": -123}, "with_a_coefficient_of_at_least_100_microvolt_per_K": {"highest_power_factor_over_relaxation_time_1e10_W_per_m_K2_s": {"300 K": 10}, "doping_at_that_power_factor_per_cm3": {"300 K": 2e+20}, "seebeck_coefficient_at_that_power_factor_microvolt_per_K": {"300 K": -101}}, "gap_of_these_bands_eV": 1.22}, "ground_state": {"method": "r²SCAN+rVV10", "program": "dft", "energy_above_hull_meV_per_atom": 27, "magnetic_order": "none"}, "notes_on_the_results": {"notes": ["The undoped crystal's own electrons and holes change the coefficient by 10 μV/K or more up to 10¹⁸ per cm³ at 900 K, and the second set's often at heavier doping and lower temperature too. Those values hang on the gap, and on giving electrons and holes the same relaxation time. r²SCAN usually makes a gap too narrow. HSE06 gives these bands a gap of 1.45 eV.", "The bands have a gap of 1.22 eV, against a gap of 1.25 eV without spin–orbit coupling.", "Within 0.3 eV of their bottom, the conduction bands have minima at a point near k = (0, 0.36, 0) (2 valleys, in one spin–orbit branch), at a point near k = (0.1, 0.5, −0.03) (2 valleys, in one spin–orbit branch, 0.03 eV higher), at Γ (one valley, 0.11 eV higher) and at a point near k = (0.15, 0.5, −0.03) (2 valleys, in one spin–orbit branch, 0.27 eV higher). Here k is in the reciprocal axes of the conventional cell. Valleys with a barrier of under 15 meV between them count as one. Where the coupling parts the spins, a valley that is named for a point may lie beside it. Where two bands cross, the interpolation can make the crossing look like a valley.", "The sums count the calculated bands' states within 1.2 eV of the band edges, with BoltzTraP2's limit on the Fermi function's argument (fd._FD_XMAX) set to 60. For the second set, our script finds the mean squared velocity at each energy in bins of 0.005 meV, on up to eight randomly shifted k-meshes.", "BoltzTraP2 interpolated the bands from 1,851 k-points that symmetry leaves distinct, and misses further points near the edges by about 1 meV. The crystal's lattice planes lie up to 10.7 Å apart, so each k-point near a band edge was put on a line of 12 across the zone, at right angles to those planes. As a check, the sums were repeated with lines of half as many, and with a Fourier series that is smoother from one line to the next, each time with other random shifts. That changes the given tables of Seebeck coefficients and conductivities by 1% or less, with a coefficient's size taken as at least 86 μV/K and at most 500.", "The undoped values hang on the gap, and the coefficient above all on the assumption that electrons and holes have the same relaxation time. At 600 K they hold only for a perfect crystal, since a real one's defects can outnumber so few carriers. At 300 K so few carriers cross the gap that they aren't given.", "The highest power factor is sought among the dopings of 10¹⁷ to 10²¹ per cm³ that give the coefficient the carriers' own sign, and leave the Fermi level within 0.5 eV of the gap. At 900 K it is still rising at one of those limits. At 300 K its coefficient is under 100 μV/K in size, so the carriers' own conduction of heat would leave a poor thermoelectric."]}, "run_times": {"this_property": ["r²SCAN single point, 2 runs (8 atoms): 8 s (60 k-points) and 16 s (210 k-points) on 4 vCPUs (AMD EPYC).", "r²SCAN single point with band energies, 3 runs (8 atoms, 60 k-points): from 11 s (bands at 20 k-points) to 30 s (bands at 108 k-points) on 4 vCPUs (AMD EPYC), summing to 65 s.", "r²SCAN+SOC single point with band energies, 4 runs (8 atoms, 60 k-points): from 10 s (bands at 21 k-points) to 34 s (bands at 296 k-points) on 16 vCPUs, summing to 88 s.", "r²SCAN+SOC single point with band energies, 5 runs (8 atoms, 60 k-points): from 2.9 min (bands at 249 k-points) to 6.9 min (bands at 250 k-points) on 4 vCPUs (Intel Xeon), summing to 24 min.", "BoltzTraP2, band interpolation and Boltzmann transport, 2 runs (8 atoms, 16 bands): 2.2 min (1,851 irreducible k-points) and 2.2 min (1,467 irreducible k-points) on 16 vCPUs (AMD EPYC).", "BoltzTraP2, band interpolation and Boltzmann transport (8 atoms, 16 bands, 1,851 irreducible k-points): 99 s on 4 vCPUs (AMD EPYC).", "BoltzTraP2, band interpolation and search for valleys (8 atoms, 16 bands, 611 irreducible k-points): 31 s on 4 vCPUs (Intel Xeon).", "Together these used 3.4 vCPU-hours."]}}